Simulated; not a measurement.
{"formula": "NaTl2NpBr8", "space_group": "P2/m", "property": "band gap", "method": {"name": "HSE06, without phonons or spin–orbit coupling", "program": "dft", "known_error": "We have no test on such magnets, and in our tests on four magnetic dioxides of actinides HSE06 missed the measured gap by 0.3 eV on average."}, "notes": ["Whether the gap is direct is judged in the zone of the magnetic cell, which is twice as large as the crystal's primitive cell and folds its bands.", "Spin–orbit coupling, which is left out, may narrow or close this gap.", "In our tests on 202 insulators with thallium, it took 0.15 eV off the gap in the median, and up to 1.0.", "HSE06 with spin–orbit coupling isn't set up here for magnets.", "The remaining notes are on the crystal's structure and ground state.", "A partly filled 5f shell has several states in r²SCAN, and a calculation can end in one that is up to 0.1 eV per atom above the lowest, with another gap and another ranking of the magnetic orders.", "The ground state's moments on neptunium are the spins alone, without the orbital moments that spin–orbit coupling brings. The real moments on neptunium, and their order, may be quite different, or they may vanish.", "r²SCAN+rVV10 can give a metal moments that are too large, or that the real one lacks, and can choose the wrong order."], "caution": "The crystal's structure or ground state is in some doubt; see the notes after the results.", "structure": {"cell": {"a": 6.683, "b": 8.856, "c": 7.11, "beta": 90.75}, "sites": [["Na", "1a", 0, 0, 0], ["Tl", "2l", 0.5, 0.2434, 0.5], ["Np", "1b", 0, 0.5, 0], ["Br", "2m", 0.2593, 0, 0.3292], ["Br", "2n", 0.2139, 0.5, 0.3327], ["Br", "4o", 0.2442, 0.2704, 0.8699]], "relaxed_in": "r²SCAN+rVV10", "starting_structure": "a calculated one from the Alexandria database"}, "values": {"band_gap_eV": 0.16, "gap_type": "indirect", "least_direct_gap_eV": 0.29, "band_gap_with_spin_orbit_eV": null}, "ground_state": {"method": "r²SCAN+rVV10", "program": "dft", "energy_above_hull_meV_per_atom": 101, "band_gap_eV": 0.0, "band_gap_with_spin_orbit_eV": 0.0, "magnetic_order": "antiferromagnetic", "kind_of_order_is_decided_in_this_method": false}, "notes_on_the_results": {"notes": ["The remaining notes are on the crystal's structure and ground state.", "The crystal's strongest bonds, judged by their lengths, formed layers before its relaxation, and now form a three-dimensional network.", "The magnetic order is undecided, since the orders that were compared may have ended in different structures or states.", "The ground state's Fermi level lies about 0.3 eV below a gap of about 0.8 eV, with 2 holes between them for every 24 atoms. r²SCAN puts the filled 5f levels of neptunium too high and the empty ones too low, which can close a gap. Such salts are usually insulators, so the real crystal may well have a gap."]}, "run_times": {"this_property": ["HSE06 single point with band energies, 3 runs (24 atoms, 12 k-points, spin-polarised): from 16 min (bands at 5 k-points) to 23 min (bands at 10 k-points) on 32 vCPUs (Intel Xeon), summing to 61 min.", "PBEsol+U single point, 2 runs (24 atoms, 4 k-points, spin-polarised): 37 s to 4.6 min each on 4 vCPUs (Intel Xeon).", "PBEsol+U search for the lowest filling of the orbitals (24 atoms, 4 k-points, spin-polarised, light settings): 5.3 min on 4 vCPUs (Intel Xeon).", "Together these used 33 vCPU-hours."]}}